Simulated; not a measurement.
{"film": "amorphous In–Zn oxide (In:Zn = 1:2)", "defect": "an oxygen vacancy", "method": "Plane-wave PAW DFT in VASP 6.6.1, with the potentials In_d, Ga_d_GW, Zn, O and H, at 450 eV, in a periodic amorphous cell of about 72 metal atoms, made self-consistent at the one k-point (¼, ¼, ¼). Each run begins with a rough one in PBEsol, which in a charged cell gives a BRMIX warning, as it starts from neutral atoms. Every run is a single point at a structure that r²SCAN relaxed in our DFT code, in a cell that a learned potential had quenched. A defect's structure is a minimum from a search about one site. It needn't be the lowest there, nor its charge the stable one. The cell has one defect for about 100 O, and a uniform background cancels any charge. Its O are matched to the perfect film's by the least movement, which also names any vacant site, and a distance from the defect is from the nearest of that site and its H. r²SCAN and LAK are meta-GGAs, and HSE06 is a screened hybrid. A quadrupole coupling, as NMR sees it, is C_Q = eQV_zz/h, where V_zz is the largest principal value in size of the electric field gradient at the nucleus, with the atoms at rest and no spin. η is that tensor's asymmetry, from 0 to 1, and near 1 the sign of C_Q means little. Q is 2.85783 for ²H, −25.58 for ¹⁷O, 772 for ¹¹⁵In, 107 for ⁷¹Ga and 122 for ⁶⁷Zn, in mb (Pyykkö, Mol. Phys. 116, 1328, 2018), the last good to 8%. The cores are frozen, so their polarisation is left out. The atoms described are any H, any hydroxyl's O, the nearest metal to any H on metal and, where electrons are trapped, the nearby metal or pair of metals whose spheres gain most s electrons in r²SCAN. Beside an H, those must also match the metals that hold the electrons in our DFT code. If that leaves no O or no metal, the most changed one is added, which is that within 4 Å whose 1s level the defect moves most, up or down. In, Ga and Zn count as bonded to O within 2.65, 2.35 and 2.5 Å, and to H within 2.45, 2.2 and 2.25, and H to O within 1.3.", "film's_making": "The film is modelled by 7 cubic, periodic and stoichiometric cells of 156 atoms, with no surface and no hydrogen of their own. A learned potential cooled each from a melt, at 10 K/ps from 1,900 to 700 K, at no pressure. 1 more of this film's cells was dropped for beginning to crystallise. r²SCAN relaxed the cells to zero pressure, though a cube keeps a shear stress of about 1 GPa, and aged them: it put a vacancy (neutral, and +2) or a proton at each O, or a hydride beside each metal atom, relaxed, undid that and relaxed again, and kept any form that was over 0.04 eV lower with no O–O or metal–metal bond. A wider search can still find lower ones. A sputtered or ALD film isn't made so, and its structure may differ.", "known_errors": "Against PySCF's r²SCAN with all electrons in 11 small molecules, the gradients at In, Ga and Zn were on average 10 to 12% too small with the usual potentials, and 2 to 4% with semicore ones, which free the next s and p shells. With either they were about 4% too small at O, and 3% too large at H. In four cells of amorphous InGaZnO₄, semicore potentials raised In's by 10%, Ga's by 9% and Zn's by 4%. No value here is corrected for that. In five defects' cells with the usual potentials, a cutoff of 600 eV or four k-points moved an element's in r²SCAN by under 1% on average. No larger cell was tried, and no second code has repeated a film.", "lab_check": "Against seven measured couplings of Zn, Ga and O in crystalline oxides and hydroxides, r²SCAN's median miss was 20%, which misses our bar of 15%, LAK's 20% and HSE06's 18%. r²SCAN's were 20 to 26% too small at three Ga, 43% at the one Zn, and up to 17% too large at three O. With semicore potentials, which we tried afterwards, its median miss was 18%. We found none at In or H, or in a film.", "series": "Quadrupole couplings: oxygen vacancies in amorphous In–Zn oxide (In:Zn = 1:2)", "cell": {"name": "cell 5, site 74", "atoms_with_no_defect": "In24 Zn48 O84", "side_Å": 12.48, "film's_density_g/cm³": 6.17}, "charge": "0", "metals_about_the_vacant_site_in_the_perfect_film": "InZn3", "atoms_within_4_Å_of_the_defect_or_described_below,_by_their_numbers_in_this_cell,_xyz_in_Å": "the vacant site: 0.00 0.00 0.00; Zn 45: 1.30 -0.50 -0.72; In 5: -1.18 0.23 -1.11; O 99: -0.51 1.89 0.52; Zn 62: -0.38 -1.60 1.41; O 140: 1.68 -1.51 1.01; O 153: -1.60 -0.23 2.19; Zn 70: 0.81 1.98 1.85; O 75: 1.32 -2.34 -1.54; O 147: 2.90 0.58 -1.04; O 146: -1.45 -1.57 -2.32; O 137: -3.09 0.74 -0.29; In 12: -2.36 1.68 1.49; O 148: -1.14 1.97 -2.39; Zn 31: -0.51 -3.10 -1.43; O 91: -1.04 -3.26 0.45; O 112: 1.18 0.71 3.23; In 8: 2.72 -0.32 2.36; In 1: -0.76 3.49 -0.89; O 128: 2.26 2.89 0.95; Zn 26: 2.56 2.65 -0.95; Zn 47: 2.34 -3.06 -0.06", "about_this_form": ["In r²SCAN this form's highest filled level lies over the conduction edge or within 0.3 eV of it, so in a larger cell the band may take its electrons."], "nuclei": [{"nucleus": "¹⁷O of atom 146", "is": "the most changed O within 4 Å", "neighbours_(and_how_many_O_each_metal_has)": "Zn at 1.94 Å (4 O), Zn at 1.97 Å (4 O), Zn at 2.00 Å (4 O), In at 2.19 Å (4 O)", "from_the_defect_Å": 3.15, "in_the_perfect_film": "Zn at 1.97 Å (4 O), Zn at 2.03 Å (4 O), In at 2.05 Å (4 O), Zn at 2.05 Å (4 O)", "moved_from_there_Å": 0.1, "in_the_perfect_film_in_r²SCAN": {"C_Q_MHz": -3.15, "η": 0.77}, "C_Q_MHz": {"r²SCAN": -2.72, "LAK": -2.67, "HSE06": -2.84}, "η": {"r²SCAN": 0.65, "LAK": 0.62, "HSE06": 0.56}}, {"nucleus": "¹¹⁵In of atom 5", "is": "a metal with a share of the trapped electrons", "neighbours": "O at 2.14, 2.15, 2.19 and 2.43 Å; nearest metal Zn at 2.61 Å", "from_the_defect_Å": 1.64, "in_the_perfect_film": "O at 2.05, 2.05, 2.08 and 2.10 Å; nearest metal Zn at 3.16 Å", "moved_from_there_Å": 0.48, "s_electrons_gained_in_r²SCAN": 0.11, "in_the_perfect_film_in_r²SCAN": {"C_Q_MHz": -209, "η": 0.4}, "C_Q_MHz": {"r²SCAN": -234, "LAK": -248, "HSE06": -254}, "η": {"r²SCAN": 0.54, "LAK": 0.5, "HSE06": 0.55}}, {"nucleus": "⁶⁷Zn of atom 45", "is": "a metal with a share of the trapped electrons", "neighbours": "O at 1.96, 2.01 and 2.04 Å; nearest metal In at 2.61 Å", "from_the_defect_Å": 1.57, "in_the_perfect_film": "O at 1.90, 1.92, 1.94 and 2.06 Å; nearest metal Zn at 2.66 Å", "moved_from_there_Å": 0.39, "s_electrons_gained_in_r²SCAN": 0.05, "in_the_perfect_film_in_r²SCAN": {"C_Q_MHz": 23.1, "η": 0.47}, "C_Q_MHz": {"r²SCAN": 12.8, "LAK": 13.8, "HSE06": 14.1}, "η": {"r²SCAN": 0.82, "LAK": 0.68, "HSE06": 0.68}}], "other_atoms_within_4_Å": {"columns": "the atom (and its neighbours), its distance from the defect in Å, C_Q in MHz in the perfect film in r²SCAN, the same here in r²SCAN, LAK and HSE06, and η here in r²SCAN", "rows": ["O 99 (In3Zn, was In2Zn2) 2.03 -3.10 2.36 2.30 2.60 0.95", "Zn 62 (4 O, was 5 O) 2.17 -16.2 -12.3 -12.5 -12.7 0.69", "O 140 (InZn3) 2.48 -3.18 2.70 2.58 2.76 0.16", "O 153 (InZn3) 2.73 3.13 -3.48 -3.35 -3.62 0.86", "Zn 70 (4 O) 2.83 13.3 25.9 26.3 26.3 0.49", "O 75 (Zn4) 3.09 1.93 1.33 1.29 1.48 0.75", "O 147 (Zn4) 3.13 1.84 -2.51 -2.41 -2.51 0.60", "O 137 (In3Zn) 3.19 2.70 2.35 -2.23 2.46 1.00", "In 12 (5 O) 3.26 -284 -263 -262 -280 0.90", "O 148 (In4) 3.30 -2.27 -1.59 -1.43 -1.61 0.75", "Zn 31 (4 O) 3.45 -11.9 -9.9 -10.1 -10.0 0.92", "O 91 (In2Zn2) 3.45 1.78 1.59 1.54 1.53 0.52", "O 112 (In2Zn2) 3.51 -3.24 -2.85 -2.62 -3.05 0.42", "In 8 (4 O) 3.62 158 -183 -181 -195 0.50", "In 1 (6 O) 3.68 -138 -101 -100 -106 0.80", "O 128 (Zn4) 3.79 -2.11 1.85 1.73 1.91 0.45", "Zn 26 (4 O) 3.81 15.4 -10.8 -10.9 -10.8 0.67", "Zn 47 (4 O) 3.85 -18.6 -20.4 -20.7 -21.4 0.19"]}, "run_times": ["r²SCAN ground state, with core levels and field gradients, in VASP, 2 runs (155 to 156 atoms): 561 to 573 s each on 16 vCPUs (AMD EPYC).", "LAK ground state, with core levels and field gradients, in VASP (155 atoms): 624 s on 16 vCPUs (AMD EPYC).", "HSE06 ground state, with core levels and field gradients, in VASP (155 atoms): 2,732 s on 16 vCPUs (AMD EPYC)."]}